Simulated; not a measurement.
{"formula": "Mn2Pd5Pt5", "space_group": "C2/m", "property": "magnetic ground state among collinear orders", "method": {"name": "r²SCAN", "program": "dft", "known_error": "On metals of V to Ni other than oxides and halides in our tests, it told rightly whether a magnet has a net moment or is an antiferromagnet in 82 of 96, made strong magnets' net moments 14% too large on average, and gave moments to 13 of 22 that have no magnetic order. Its competing phases and elements may have used any of our builds. Put on one zero, their energies agreed within 0.13 meV per atom in nine of ten, but about one magnetic run in fifty ended in another state."}, "notes": ["The moments are spins alone, and a site's is that within a sphere whose radius is about 0.4 of its atom's shortest bond.", "A label such as Pd2 counts that element's sites, in the structure's order.", "The values with spin–orbit coupling rest on a further run, with no atom moved and the spins started along c. All the others leave it out.", "Plain r²SCAN's moments in the antiferromagnetic metals that we tested were about right where the measured ones are large, but 1 to 2 μB too high where those are about 2 μB or less. Plain r²SCAN also gives moments, small or large, to many metals that have no magnetic order."], "caution": "Some of these results are doubtful; see the notes after them.", "structure": {"cell": {"a": 11.75, "b": 3.91, "c": 8.715, "beta": 116.34}, "sites": [["Mn", "4i", 0.0831, 0, 0.7515], ["Pd", "2a", 0, 0, 0], ["Pd", "4i", 0.1654, 0, 0.499], ["Pd", "4i", 0.2549, 0, 0.2521], ["Pt", "2d", 0, 0.5, 0.5], ["Pt", "4i", 0.3327, 0, 0.9984], ["Pt", "4i", 0.4197, 0, 0.7497]], "relaxed_in": "r²SCAN", "starting_structure": "a calculated one from the Alexandria database"}, "values": {"magnetic_order": "antiferromagnetic", "kind_of_order_is_decided_in_this_method": true, "net_moment_μB_per_formula_unit": 0.0, "site_moments_μB": {"Mn": [4.09, -4.09], "Pd2": [0.27, -0.27], "Pd3": [0.2, -0.2], "Pt1": [0.3, -0.3], "Pt2": [0.05, -0.05], "Pt3": [0.19, -0.19]}, "with_spin_orbit": {"sizes_of_spin_moments_μB": {"Mn": 4.08, "Pd": {"from": 0.0, "to": 0.22}, "Pt": {"from": 0.03, "to": 0.25}}}, "without_it_on_the_same_k_points": {"sizes_of_spin_moments_μB": {"Mn": 4.09, "Pd": {"from": 0.0, "to": 0.24}, "Pt": {"from": 0.05, "to": 0.28}}}, "list_of_orders": [{"order": "the ground state's order (spins opposed in none of the Mn–Mn pairs at 3.91 Å, none at 3.93 Å, all at 4.80 Å and all at 5.48 Å)", "energy_meV_per_magnetic_atom": -41}, {"order": "spins opposed in none of the Mn–Mn pairs at 3.91 Å, all at 3.93 Å, all at 4.80 Å and all at 5.48 Å", "energy_meV_per_magnetic_atom": -26}, {"order": "spins opposed in all of the Mn–Mn pairs at 3.91 Å, none at 3.93 Å, half at 4.80 Å and all at 5.48 Å", "energy_meV_per_magnetic_atom": -8.0}, {"order": "spins opposed in none of the Mn–Mn pairs at 3.91 Å, none at 3.93 Å, all at 4.80 Å and none at 5.48 Å", "energy_meV_per_magnetic_atom": -6.7}, {"order": "parallel spins", "energy_meV_per_magnetic_atom": 0}]}, "ground_state": {"method": "r²SCAN", "program": "dft", "energy_above_hull_meV_per_atom": 16}, "notes_on_the_results": {"notes": ["By their coarse meshes of k-points, the list's energies can be several meV off.", "Spins are parallel out to 3.93 Å, and opposed in all of the Mn–Mn pairs at 4.78 Å and in all at 5.49 Å. The spins form (001) layers 3.9 Å apart, two up and two down.", "This is the lowest state found from 12 collinear starts. The list's distances and energies, per Mn, are from rougher runs with fewer k-points, on the structure relaxed from parallel spins. With the two compared states relaxed and with the full k-points, this state lies 39 meV per Mn below parallel spins. The list leaves out further states, from −6.4 up."]}}